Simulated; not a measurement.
{"material": "Hf0.5Zr0.5O2 with Sc on 6.25% of the cation sites and Ta on 6.25% of the cation sites, stress-free", "wanted": "its permittivity, stiffness and piezoelectric constants", "series": ["Hf0.5Zr0.5O2 with 2 X on cation sites and 2 Ta on cation sites, in a cell of 32 formula units, stress-free: the element X changes", "Hf0.5Zr0.5O2 with 2 Sc on cation sites and 2 X on cation sites, in a cell of 32 formula units, stress-free: the element X changes", "Hf0.5Zr0.5O2 with n Sc on cation sites and n Ta on cation sites, in a cell of 32 formula units, stress-free: the number n changes", "Fluorite oxides with 2 Sc on cation sites and 2 Ta on cation sites, in a cell of 32 formula units, stress-free: the host changes"], "method": "Plane-wave PAW DFT in our DFT code, at 0 K, in a neutral periodic cell of 32 formula units, Hf14Zr14Sc2Ta2O64, with a smooth cutoff centred at 570 eV (510 in HSE06). Structures were searched with the learned potential PET-MAD, and relaxed on the forces of r²SCAN+rVV10. The cations are in one fixed quasi-random arrangement. The search for the tetragonal phase leans against forms in which Hf and Zr lose their eighth bond, so such a form can lie lower. The cell's edges are relaxed and its angles held, but for the monoclinic one. Values in r²SCAN, PBEsol, LDA and HSE06 are each relaxed again in that functional, on its own lattice. Gaps are between the last filled and the first empty level on four k-points that include Γ, after a search for lower electronic states. Optical permittivities and Born charges are by perturbation theory, on k-points that our DFT code refines. The ions' harmonic response, the stiffness and the Berry phases are by finite differences on the k-point (¼, ¼, ¼), and in HSE06 on those four points.", "definitions": "Permittivities are relative and at fixed strain, stiffnesses are at fixed field, and piezoelectric constants are the proper ones. All are those of one domain, with no part from moving walls, hopping defects or a change of phase. Axes 1, 2 and 3 are x, y and z, which lie along or near each cell's a, b and c. In the polar phase a is the long axis, and c points along the polarisation as counted from the fluorite structure. The tetragonal phase has a cell like the fluorite's, and its fourfold axis is that of its largest shift, which is usually a. d33f is along c, with the plane across it clamped. A mean is a third of the trace. The effective polar frequency is that at which one vibration with all the Born charges' strength would give the ions' part of the permittivity. The shifts are means along axis 3, for a field or a strain along it, and linearity is tested only there. Coordinations are Hoppe's effective ones.", "known_errors": ["Mean errors of r²SCAN+rVV10 against measurements at room temperature, with marks that were set beforehand: monoclinic and polar fluorites' static permittivity, 17% on 4 values (mark 25%); bulk yttria-stabilised zirconia's static permittivity, 21% on 4 values (mark 20%) and 44% on 1 change with doping, which misses; doped tetragonal and cubic films' static permittivity, 41% on 6 values (mark 25%), which misses; yttria-stabilised zirconia's optical permittivity, 9% on 1 value (mark 10%).", "For HfO2 and its alloys alone, the sizes were off by these amounts: static permittivity −31 to +145% (8 values).", "For ZrO2 and its alloys alone, the sizes were off by these amounts: static permittivity −11 to +27% (6 values); optical permittivity +9% (1 value).", "Laboratories differ by up to about half on these permittivities. Stiffnesses, piezoelectric constants, strained films and uncompensated vacancies weren't checked against measurements.", "Against denser k-meshes, in one or two doped cells, the semilocal permittivities, stiffnesses and e33 moved by 0.2% at most, and the shears' e by under 2%, but the one k-point splits tetragonal HfO2's two equal principal values by up to 6%.", "In 16 polar cells VASP, along our DFT code's patterns of shifts, differed on average by 2.9% in the ions' part of ε33, 3.7% in e33 and 0.6% in C33.", "In 3 doped hafnias, the standard deviation between two or three quasi-random arrangements was 0 to 2% in the monoclinic phase's mean static permittivity, 1 to 5% in the polar one's, 18 to 39% in the tetragonal one's and 7 to 43% in e33.", "In 5 doped zirconias, the standard deviation between two or three quasi-random arrangements was 0 to 1% in the monoclinic phase's mean static permittivity, 1 to 10% in the polar one's, 2 to 7% in the tetragonal one's and 3 to 32% in e33."], "phases": {"polar orthorhombic (Pca2₁)": {"mean_static_permittivity": {"r²SCAN+rVV10": 23.3, "r²SCAN": 24.1, "PBEsol": 24.6, "LDA": 23.1, "HSE06": 23.1}, "static_permittivity_11_22_33": {"r²SCAN+rVV10": [20.4, 25.2, 24.1], "r²SCAN": [20.9, 26.3, 25.0], "PBEsol": [21.7, 27.2, 25.0], "LDA": [20.5, 25.5, 23.3], "HSE06": [20.0, 25.1, 24.1]}, "mean_optical_permittivity": {"r²SCAN+rVV10": 4.94, "r²SCAN": 4.92, "PBEsol": 5.38, "LDA": 5.39, "HSE06": 4.58}, "e33_C_per_m2": {"r²SCAN+rVV10": -1.5, "r²SCAN": -1.38, "PBEsol": -1.42, "LDA": -1.58, "HSE06": -1.36}, "e31_C_per_m2": {"r²SCAN+rVV10": -1.75, "r²SCAN": -2.07, "PBEsol": -1.69, "LDA": -1.34, "HSE06": -2.14}, "e32_C_per_m2": {"r²SCAN+rVV10": -1.65, "r²SCAN": -1.67, "PBEsol": -1.58, "LDA": -1.51, "HSE06": -1.6}, "e15_C_per_m2": {"r²SCAN+rVV10": -0.28, "r²SCAN": -0.34, "PBEsol": -0.28, "LDA": -0.2, "HSE06": -0.36}, "e24_C_per_m2": {"r²SCAN+rVV10": 0.68, "r²SCAN": 0.67, "PBEsol": 0.72, "LDA": 0.74, "HSE06": 0.58}, "d33_pm_per_V": {"r²SCAN+rVV10": -2.3, "r²SCAN": -1.7, "PBEsol": -2.1, "LDA": -2.8, "HSE06": -1.6}, "d31_pm_per_V": {"r²SCAN+rVV10": -3.0, "r²SCAN": -4.5, "PBEsol": -3.0, "LDA": -1.5, "HSE06": -4.9}, "d32_pm_per_V": {"r²SCAN+rVV10": -2.3, "r²SCAN": -2.1, "PBEsol": -2.3, "LDA": -2.2, "HSE06": -1.8}, "d15_pm_per_V": {"r²SCAN+rVV10": -3.0, "r²SCAN": -4.0, "PBEsol": -3.2, "LDA": -2.1, "HSE06": -4.3}, "d24_pm_per_V": {"r²SCAN+rVV10": 7.4, "r²SCAN": 7.5, "PBEsol": 8.5, "LDA": 8.1, "HSE06": 6.2}, "d33f_pm_per_V": {"r²SCAN+rVV10": -3.87, "r²SCAN": -3.54, "PBEsol": -3.81, "LDA": -4.1, "HSE06": -3.4}, "C11_C22_C33_GPa": {"r²SCAN+rVV10": [385, 400, 388], "r²SCAN": [358, 398, 391], "PBEsol": [371, 384, 373], "LDA": [411, 403, 386], "HSE06": [352, 409, 401]}, "C23_C13_C12_GPa": {"r²SCAN+rVV10": [129, 111, 149], "r²SCAN": [128, 101, 136], "PBEsol": [127, 111, 145], "LDA": [136, 129, 166], "HSE06": [130, 97, 134]}, "C44_C55_C66_GPa": {"r²SCAN+rVV10": [92, 93, 133], "r²SCAN": [90, 86, 127], "PBEsol": [85, 87, 125], "LDA": [90, 96, 136], "HSE06": [93, 85, 127]}, "Hill_bulk_and_shear_moduli_GPa": {"r²SCAN+rVV10": [216, 114], "r²SCAN": [208, 111], "PBEsol": [210, 107], "LDA": [229, 114], "HSE06": [208, 112]}, "gap_eV": {"r²SCAN+rVV10": 4.21, "r²SCAN": 4.21, "PBEsol": 3.7, "LDA": 3.7, "HSE06": 5.38}, "lattice_constants_A": {"r²SCAN+rVV10": [5.24, 5.025, 5.052], "r²SCAN": [5.257, 5.036, 5.068], "PBEsol": [5.232, 5.02, 5.046], "LDA": [5.187, 4.982, 5.003], "HSE06": [5.247, 5.031, 5.062]}, "what_explains_them_in_r²SCAN+rVV10": {"volume_per_cation_site_A3": 33.26, "density_g_per_cm3": 8.194, "by_element": {"Sc": {"coordination": 6.6, "bond_A": 2.154, "bader_charge_e": 2.13, "mean_born_charge_e": 4.03, "shift_against_O_pm_per_MV_per_cm": 0.84, "shift_against_O_pm_per_percent_of_strain": -1.23}, "Hf": {"coordination": 6.7, "bond_A": 2.13, "bader_charge_e": 2.73, "mean_born_charge_e": 5.26, "shift_against_O_pm_per_MV_per_cm": 0.75, "shift_against_O_pm_per_percent_of_strain": -1.08}, "Zr": {"coordination": 6.8, "bond_A": 2.143, "bader_charge_e": 2.69, "mean_born_charge_e": 5.34, "shift_against_O_pm_per_MV_per_cm": 0.79, "shift_against_O_pm_per_percent_of_strain": -1.12}, "Ta": {"coordination": 6.6, "bond_A": 2.045, "bader_charge_e": 3.04, "mean_born_charge_e": 6.23, "shift_against_O_pm_per_MV_per_cm": 0.65, "shift_against_O_pm_per_percent_of_strain": -0.85}, "O": {"coordination": 3.4, "bond_A": 2.129, "bader_charge_e": -1.35, "mean_born_charge_e": -2.64}}, "largest_shear_stress_that_the_held_shape_leaves_GPa": 0.2, "anions'_mean_polar_shift_A": 0.286, "effective_polar_frequency_per_cm": 310, "ions'_part_of_the_permittivity_33": {"linear": 19.3, "between fields of ±1 MV/cm": 19.3}, "with_the_ions_clamped": {"e33_C_per_m2": 0.64, "C33_GPa": 441}, "ions'_part_of_e33_C_per_m2": {"linear": -2.14, "between strains of ±0.5%": -2.14}}, "second_code": {"method": "VASP 6.6.1, in r²SCAN+rVV10 at 600 eV on a shifted 2×2×2 k-mesh, from its own forces, stresses and Berry phases at our DFT code's structure, with the ions free only along our DFT code's patterns of shifts", "ions'_part_of_the_permittivity_33": {"our DFT code": 19.25, "VASP": 18.9}, "e33_C_per_m2": {"our DFT code": -1.5, "VASP": -1.52}, "C33_GPa": {"our DFT code": 388, "VASP": 390}}}, "tetragonal (P4₂/nmc)": {"mean_static_permittivity": {"r²SCAN+rVV10": 59.5, "r²SCAN": 70.6, "PBEsol": 64.2, "LDA": 51.9, "HSE06": 62.1}, "static_permittivity's_principal_values": {"r²SCAN+rVV10": [18.4, 77.5, 82.6], "r²SCAN": [18.3, 92.6, 101.0], "PBEsol": [19.6, 82.4, 90.5], "LDA": [19.9, 64.1, 71.7], "HSE06": [18.5, 77.6, 90.0]}, "mean_optical_permittivity": {"r²SCAN+rVV10": 4.96, "r²SCAN": 4.93, "PBEsol": 5.41, "LDA": 5.44, "HSE06": 4.61}, "Hill_bulk_and_shear_moduli_GPa": {"r²SCAN+rVV10": [196, 60]}, "gap_eV": {"r²SCAN+rVV10": 4.39, "r²SCAN": 4.4, "PBEsol": 3.89, "LDA": 3.84, "HSE06": 5.6}, "lattice_constants_A": {"r²SCAN+rVV10": [5.187, 5.06, 5.056], "r²SCAN": [5.212, 5.071, 5.067], "PBEsol": [5.173, 5.053, 5.05], "LDA": [5.107, 5.013, 5.009], "HSE06": [5.195, 5.062, 5.06]}, "share_of_Hf_and_Zr_with_eight_bonds_of_those_that_vacancies_allow": {"r²SCAN+rVV10": 1.0, "r²SCAN": 0.96, "PBEsol": 0.96, "LDA": 1.0, "HSE06": 0.96}, "what_explains_them_in_r²SCAN+rVV10": {"volume_per_cation_site_A3": 33.17, "density_g_per_cm3": 8.215, "by_element": {"Sc": {"coordination": 6.3, "bond_A": 2.155, "bader_charge_e": 2.14, "mean_born_charge_e": 4.04, "shift_against_O_pm_per_MV_per_cm": 3.73}, "Hf": {"coordination": 6.5, "bond_A": 2.131, "bader_charge_e": 2.74, "mean_born_charge_e": 5.32, "shift_against_O_pm_per_MV_per_cm": 3.26}, "Zr": {"coordination": 6.7, "bond_A": 2.151, "bader_charge_e": 2.7, "mean_born_charge_e": 5.4, "shift_against_O_pm_per_MV_per_cm": 3.0}, "Ta": {"coordination": 5.7, "bond_A": 2.003, "bader_charge_e": 3.03, "mean_born_charge_e": 6.26, "shift_against_O_pm_per_MV_per_cm": 2.86}, "O": {"coordination": 3.2, "bond_A": 2.131, "bader_charge_e": -1.35, "mean_born_charge_e": -2.67}}, "largest_shear_stress_that_the_held_shape_leaves_GPa": 0.3, "anions'_mean_tetragonal_shift_along_a_b_c_A": [0.28, 0.03, 0.01], "effective_polar_frequency_per_cm": 180, "ions'_part_of_the_permittivity_33": {"linear": 76.7, "between fields of ±1 MV/cm": 77.1}}}, "monoclinic (P2₁/c)": {"mean_static_permittivity": {"r²SCAN+rVV10": 18.9, "r²SCAN": 19.3, "PBEsol": 19.8, "LDA": 18.8, "HSE06": 18.5}, "static_permittivity's_principal_values": {"r²SCAN+rVV10": [15.4, 19.9, 21.5], "r²SCAN": [15.8, 20.2, 21.9], "PBEsol": [16.2, 20.7, 22.7], "LDA": [15.3, 19.6, 21.6], "HSE06": [15.5, 19.2, 20.9]}, "mean_optical_permittivity": {"r²SCAN+rVV10": 4.78, "r²SCAN": 4.75, "PBEsol": 5.18, "LDA": 5.2, "HSE06": 4.42}, "Hill_bulk_and_shear_moduli_GPa": {"r²SCAN+rVV10": [181, 98]}, "gap_eV": {"r²SCAN+rVV10": 4.04, "r²SCAN": 4.03, "PBEsol": 3.51, "LDA": 3.51, "HSE06": 5.17}, "lattice_constants_A": {"r²SCAN+rVV10": [5.264, 5.097, 5.193], "r²SCAN": [5.3, 5.121, 5.189], "PBEsol": [5.271, 5.1, 5.18], "LDA": [5.215, 5.054, 5.148], "HSE06": [5.301, 5.126, 5.171]}, "what_explains_them_in_r²SCAN+rVV10": {"angles_deg": [90.0, 90.0, 99.2], "volume_per_cation_site_A3": 34.38, "density_g_per_cm3": 7.927, "by_element": {"Sc": {"coordination": 6.5, "bond_A": 2.146, "bader_charge_e": 2.13, "mean_born_charge_e": 3.99, "shift_against_O_pm_per_MV_per_cm": 0.6}, "Hf": {"coordination": 6.7, "bond_A": 2.126, "bader_charge_e": 2.72, "mean_born_charge_e": 5.19, "shift_against_O_pm_per_MV_per_cm": 0.52}, "Zr": {"coordination": 6.7, "bond_A": 2.138, "bader_charge_e": 2.68, "mean_born_charge_e": 5.27, "shift_against_O_pm_per_MV_per_cm": 0.53}, "Ta": {"coordination": 6.7, "bond_A": 2.045, "bader_charge_e": 3.04, "mean_born_charge_e": 6.27, "shift_against_O_pm_per_MV_per_cm": 0.59}, "O": {"coordination": 3.4, "bond_A": 2.127, "bader_charge_e": -1.34, "mean_born_charge_e": -2.61}}, "largest_shear_stress_that_the_held_shape_leaves_GPa": 0.3, "effective_polar_frequency_per_cm": 347, "ions'_part_of_the_permittivity_33": {"linear": 15.0, "between fields of ±1 MV/cm": 15.0}}}}, "changes": {"from": "Hf0.5Zr0.5O2, stress-free", "the polar phase's mean static permittivity": {"r²SCAN+rVV10": 0.4, "r²SCAN": 0.5, "PBEsol": 0.4, "LDA": 0.4, "HSE06": 0.4, "methods_agree_on_the_sign": "yes"}, "the polar phase's e33, in C/m²": {"r²SCAN+rVV10": 0.02, "r²SCAN": -0.01, "PBEsol": 0.02, "LDA": 0.03, "HSE06": -0.01, "methods_agree_on_the_sign": "too close to tell"}, "the polar phase's d33 with its plane clamped, in pm/V": {"r²SCAN+rVV10": 0.01, "r²SCAN": -0.06, "PBEsol": 0.01, "LDA": 0.06, "HSE06": -0.08, "methods_agree_on_the_sign": "no"}, "the tetragonal phase's mean static permittivity": {"r²SCAN+rVV10": -0.7, "r²SCAN": -6.7, "PBEsol": 0.8, "LDA": 5.7, "HSE06": -0.8, "methods_agree_on_the_sign": "no"}, "the monoclinic phase's mean static permittivity": {"r²SCAN+rVV10": 0.4, "r²SCAN": 0.5, "PBEsol": 0.4, "LDA": 0.3, "HSE06": 0.4, "methods_agree_on_the_sign": "yes"}}, "r²SCAN+rVV10_structure_of_the_polar_phase": {"cell_A": [[10.48, 0.0, 0.0], [0.0, 10.05, 0.0], [0.0, 0.0, 10.105]], "fractional_positions": {"Sc": "0.9837 0.9912 0.9984; 0.4810 0.4960 0.4980", "Hf": "0.9827 0.9903 0.5010; 0.0153 0.7617 0.2503; 0.9852 0.4914 0.4996; 0.0163 0.2562 0.7479; 0.7318 0.7577 0.5017; 0.7341 0.2598 0.4998; 0.5148 0.7555 0.7459; 0.5154 0.7588 0.2500; 0.4834 0.4917 0.0007; 0.5152 0.2616 0.7496; 0.2639 0.9903 0.2467; 0.2330 0.7594 0.9998; 0.2338 0.7586 0.4987; 0.2316 0.2553 0.9991", "Zr": "0.0159 0.7602 0.7511; 0.9864 0.4911 0.9998; 0.0179 0.2558 0.2477; 0.7667 0.9914 0.7527; 0.7671 0.9904 0.2498; 0.7367 0.7599 0.0030; 0.7660 0.4928 0.2505; 0.7341 0.2557 0.0032; 0.4850 0.9911 0.9985; 0.4854 0.9918 0.5025; 0.2647 0.9898 0.7516; 0.2672 0.4905 0.7485; 0.2671 0.4930 0.2511; 0.2362 0.2590 0.5005", "Ta": "0.7667 0.4894 0.7502; 0.5157 0.2622 0.2541", "O": "0.8666 0.8516 0.8737; 0.8814 0.8549 0.6242; 0.8672 0.8543 0.3766; 0.8804 0.8521 0.1272; 0.9303 0.5834 0.8118; 0.8136 0.5863 0.5760; 0.9339 0.5907 0.3208; 0.8151 0.5866 0.0671; 0.8597 0.3586 0.8699; 0.8833 0.3570 0.6260; 0.8652 0.3568 0.3760; 0.8844 0.3552 0.1231; 0.9315 0.0916 0.8162; 0.8146 0.0906 0.5674; 0.9322 0.0905 0.3224; 0.8143 0.0891 0.0709; 0.6165 0.8860 0.8736; 0.6327 0.8959 0.6248; 0.6166 0.8952 0.3749; 0.6318 0.8952 0.1247; 0.6876 0.6495 0.8121; 0.5665 0.6629 0.5681; 0.6840 0.6610 0.3204; 0.5676 0.6587 0.0701; 0.6197 0.4001 0.8736; 0.6427 0.3948 0.6307; 0.6117 0.3895 0.3743; 0.6300 0.3917 0.1285; 0.6781 0.1576 0.8259; 0.5662 0.1636 0.5696; 0.6793 0.1652 0.3152; 0.5615 0.1630 0.0788; 0.3669 0.8528 0.8742; 0.3829 0.8537 0.6245; 0.3665 0.8605 0.3733; 0.3841 0.8537 0.1238; 0.4354 0.5892 0.8207; 0.3142 0.5914 0.5697; 0.4325 0.5917 0.3155; 0.3160 0.5868 0.0660; 0.3687 0.3540 0.8773; 0.3835 0.3538 0.6253; 0.3713 0.3501 0.3703; 0.3887 0.3502 0.1280; 0.4348 0.0895 0.8163; 0.3159 0.0872 0.5655; 0.4376 0.0990 0.3128; 0.3148 0.0859 0.0651; 0.1185 0.8936 0.8756; 0.1321 0.8938 0.6243; 0.1156 0.8971 0.3752; 0.1355 0.8906 0.1276; 0.1808 0.6571 0.8217; 0.0648 0.6614 0.5664; 0.1837 0.6626 0.3186; 0.0645 0.6602 0.0693; 0.1144 0.3906 0.8740; 0.1318 0.3954 0.6237; 0.1176 0.3953 0.3747; 0.1366 0.3944 0.1233; 0.1849 0.1618 0.8167; 0.0660 0.1601 0.5689; 0.1859 0.1594 0.3176; 0.0676 0.1602 0.0692"}}, "run_times": ["one phase's search with PET-MAD, and its r²SCAN+rVV10 relaxations in our DFT code, 3 runs (96 atoms): 173 to 269 s each on 4 vCPUs (AMD EPYC).", "one phase's search with PET-MAD, and its r²SCAN+rVV10 relaxations in our DFT code, 3 runs (96 atoms): 161 to 239 s each on 8 vCPUs (AMD EPYC).", "r²SCAN+rVV10 relaxations and responses to fields and strains, for 3 phases, in our DFT code (96 atoms): 3,984 s on 16 vCPUs (Intel Xeon).", "the phases relaxed again in r²SCAN, in our DFT code, with steps from PET-MAD (96 atoms): 226 s on 4 vCPUs (AMD EPYC).", "r²SCAN relaxations and responses to fields and strains, for 3 phases, in our DFT code (96 atoms): 1,731 s on 16 vCPUs (AMD EPYC).", "the phases relaxed again in PBEsol, in our DFT code, with steps from PET-MAD (96 atoms): 139 s on 4 vCPUs (AMD EPYC).", "PBEsol relaxations and responses to fields and strains, for 3 phases, in our DFT code (96 atoms): 929 s on 16 vCPUs (AMD EPYC).", "the phases relaxed again in LDA, in our DFT code, with steps from PET-MAD (96 atoms): 152 s on 4 vCPUs (AMD EPYC).", "LDA relaxations and responses to fields and strains, for 3 phases, in our DFT code (96 atoms): 1,128 s on 16 vCPUs (AMD EPYC).", "HSE06 relaxations and responses to fields and strains, for 3 phases, in our DFT code (96 atoms): 433 s on one H200."]}